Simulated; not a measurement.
{"formula": "CsRb2Np3S8", "space_group": "R3m", "property": "Bader charges", "method": {"name": "r²SCAN+rVV10, with Bader's analysis of the density", "program": "our DFT code", "known_error": "In our tests on over 100 crystals, our DFT code's and VASP's mean charges of an element differed by 0.01 e in the median, and by about 0.3 e at most, in perchlorates, where our DFT code's match a calculation with all the electrons."}, "notes": ["Sites are numbered by element in the order of the structure's list, and are given only where an element's atoms differ by 0.05 e or more.", "A range is over the atoms of one site, which the magnetic order or its distortion makes unlike.", "A Bader charge is not an oxidation state: in a salt it's usually smaller, and in an alloy it also counts how the atoms share the space.", "Our own script averages the atoms' charges, and gives any maximum of the density on a bond between two like atoms of a non-metal or metalloid to those atoms.", "The values leave out spin–orbit coupling.", "The remaining notes are on the crystal's structure and ground state.", "A partly filled 5f shell has several states in r²SCAN, and a calculation can end in one that is up to 0.1 eV per atom above the lowest, with another gap and another ranking of the magnetic orders.", "The ground state's moments on neptunium are the spins alone, without the orbital moments that spin–orbit coupling brings. The real moments on neptunium, and their order, may be quite different, or they may vanish.", "r²SCAN puts the filled 5f levels of neptunium too high and the empty ones too low, so the real gap may be much wider than r²SCAN's.", "r²SCAN+rVV10 can choose the wrong magnetic order, or give one to a crystal that really has none."], "caution": "The crystal's structure or ground state is in some doubt; see the notes after the results.", "values": {"mean_charges_e": {"Cs": 0.82, "Rb": 0.83, "Np": 2.06, "S": -1.08}, "charges_of_unlike_sites_e": {"S1": -1.16, "S2": -1.13, "S3": {"from": -1.1, "to": -1.03}, "S4": {"from": -1.12, "to": -1.04}}, "mean_basin_volumes_Å3": {"Cs": 40.0, "Rb": 29.6, "Np": 19.3, "S": 35.0}}, "structure": {"cell": {"a": 8.191, "c": 23.92}, "sites": [["Cs", "3a", 0, 0, 0], ["Rb", "3a", 0, 0, 0.2718], ["Rb", "3a", 0, 0, 0.638], ["Np", "9b", 0.1662, 0.8338, 0.4712], ["S", "3a", 0, 0, 0.4106], ["S", "3a", 0, 0, 0.8623], ["S", "9b", 0.1481, 0.8519, 0.7468], ["S", "9b", 0.1842, 0.8158, 0.1965]], "relaxed_in": "r²SCAN+rVV10", "starting_structure": "a calculated one from the Alexandria database"}, "ground_state": {"method": "r²SCAN+rVV10", "program": "our DFT code", "energy_above_hull_meV_per_atom": 108, "magnetic_order": "ferrimagnetic"}, "notes_on_the_results": {"notes": ["The basins leave out 6% of the cell, where the density is under 0.001 electrons per bohr³.", "The remaining notes are on the crystal's structure and ground state.", "In its magnetic order, a distortion shifts atoms by up to 0.08 Å, which is averaged out in the structure that is given."]}, "run_times": {"this_property": ["Our DFT code, r²SCAN+rVV10 single point with Bader charges (28 atoms, 48 k-points, spin-polarised): 24 min on 32 vCPUs (Intel Xeon)."]}}